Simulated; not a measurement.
{"formula": "Bi2S2BrCl", "space_group": "Pmm2", "property": "electric field gradients and quadrupole couplings", "method": {"name": "r²SCAN+rVV10", "program": "dft", "known_error": "In our tests on 74 crystals, 83 quadrupole couplings of various elements lay typically 10% from the measured ones, and within 25% four times in five, though small ones can be far off."}, "notes": ["The gradients are for atoms at rest. Vzz is the tensor's principal value of largest size. A coupling is the size of eQVzz/h, for the isotope's tabulated quadrupole moment Q (Stone, IAEA, INDC(NDS)-0833, 2021, and for Bi arXiv:2503.19488). A site's number counts its element's sites in the structure's order. The gradients are calculated with harder PAW data than usual, which can change the gradients at elements other than Bi by about a tenth.", "Spin–orbit coupling is left out, which can move the gradients at and beside Bi. In our tests it moved some heavy elements' by next to nothing, and Bi's in Bi₂Se₃ by over half.", "The remaining notes are on the crystal's structure and ground state.", "Without spin–orbit coupling, the gap in r²SCAN+rVV10 of a compound of Pb, Bi or Po can be far wider than the real one, as it is in PbTe and Bi₂Te₃.", "With spin–orbit coupling a gap in r²SCAN+rVV10 is usually too narrow, so it needn't be nearer the real one than the gap without."], "caution": "Some of these results are doubtful; see the notes after them.", "values": {"sites": {"Bi1": {"Vzz_1e21_V_per_m2": 3.21, "asymmetry": 0.32, "Vzz_axis": "along c", "isotope": "209Bi", "quadrupole_coupling_size_MHz": 32.7, "highest_NQR_line_MHz": 5.41}, "Bi2": {"Vzz_1e21_V_per_m2": 4.61, "asymmetry": 0.93, "Vzz_axis": "along b (towards a neighbouring S)", "isotope": "209Bi", "quadrupole_coupling_size_MHz": 47.0, "highest_NQR_line_MHz": 7.26}, "S1": {"Vzz_1e21_V_per_m2": 4.92, "asymmetry": 0.31, "isotope": "33S", "quadrupole_coupling_size_MHz": 8.26, "highest_NQR_line_MHz": 4.2}, "S2": {"Vzz_1e21_V_per_m2": 4.91, "asymmetry": 0.46, "isotope": "33S", "quadrupole_coupling_size_MHz": 8.24, "highest_NQR_line_MHz": 4.27}, "Br": {"Vzz_1e21_V_per_m2": -20.5, "asymmetry": 0.14, "isotope": "79Br", "quadrupole_coupling_size_MHz": 153, "highest_NQR_line_MHz": 76.9}, "Cl": {"Vzz_1e21_V_per_m2": -8.61, "asymmetry": 0.23, "isotope": "35Cl", "quadrupole_coupling_size_MHz": 17.0, "highest_NQR_line_MHz": 8.58}}}, "structure": {"cell": {"a": 4.106, "b": 5.537, "c": 7.663}, "sites": [["Bi", "1a", 0, 0, 0], ["Bi", "1d", 0.5, 0.5, 0.3125], ["S", "1b", 0, 0.5, 0.0653], ["S", "1c", 0.5, 0, 0.2482], ["Br", "1b", 0, 0.5, 0.579], ["Cl", "1c", 0.5, 0, 0.7574]], "relaxed_in": "r²SCAN+rVV10", "starting_structure": "a calculated one, made by putting other elements into a structure from the Materials Project or the Crystallography Open Database and relaxing it with the learned potential PET-OMat"}, "ground_state": {"method": "r²SCAN+rVV10", "program": "dft", "energy_above_hull_meV_per_atom": 61, "magnetic_order": "none"}, "notes_on_the_results": {"notes": ["By Löwdin's projections, Bi1's p orbital along the axis of Vzz holds 0.65 electrons, and the two across it 0.68 each on average; Bi2's p orbital along the axis of Vzz holds 0.68 electrons, and the two across it 0.69 each on average. These counts move charge from anions to cations, so they compare only between sites with like neighbours, and to about 0.03 electron. In our tests an imbalance of under 0.2 electron followed the gradient poorly.", "Where the asymmetry is near 1, Vzz's sign and axis say little.", "The remaining notes are on the crystal's structure and ground state.", "The crystal's relaxation moved far from the starting structure."]}, "run_times": {"this_property": ["r²SCAN+rVV10 single point with electric field gradients (6 atoms, 224 k-points, 800 eV cutoff): 38 s on 4 vCPUs (Intel Xeon).", "r²SCAN+rVV10 single point (6 atoms, 224 k-points): 14 s on 4 vCPUs (Intel Xeon).", "Together these used 3.5 vCPU-minutes."]}}